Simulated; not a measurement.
{"formula": "Li2AgSn2", "space_group": "I4_1/amd", "property": "optical response and colour of a metal", "method": {"name": "r²SCAN", "program": "dft", "known_error": "In our tests on 21 metals, its reflectance near 633 nm missed the measured one by 4 percentage points in the median, but by 19 to 28 in copper, TiN and AuAl₂, and in an earlier test by 38 in VN."}, "notes": ["The spectrum is that of independent particles, without local fields or spin–orbit coupling. The free electrons' damping isn't calculated, but taken as 0.1 eV. The transitions between bands are smeared by 0.1 eV, and their lifetimes, which would smooth peaks and dips, are left out.", "A reflectance is a flat surface's at normal incidence, and the colour is that of its mirror reflection in daylight. They and ε are means over polarisations. The film is free-standing and has that mean ε, and the sunlight is AM1.5G. The sphere is far smaller than the wavelength, and a value for a range is a mean over photon energy. The dip is the lowest clear local minimum from 390 to 750 nm, and its place is only rough.", "r²SCAN puts the filled d bands of Ag too high, so any transitions from them begin too low, in a true metal by some tenths of an eV.", "The lowest plasmon is taken as the first energy at which ε₁ rises through zero with an ε₂ under 2, or under 5 if that zero is sharp. The strongest peak of energy loss can lie far higher. Over 8 eV ε₁ often grazes zero, so the plasmon can be many eV wide, and another zero could have counted. Its energy hasn't been tested against measurement."], "values": {"unscreened_plasma_energy_of_free_electrons_eV": 4.46, "least_unscreened_plasma_energy_over_polarisations_eV": 3.84, "polarisation_of_plasmon_and_onset": "across c", "lowest_plasmon_eV": 12.09, "interband_onset_eV": null, "reflectance_percent": {"450 nm": 45, "550 nm": 33, "633 nm": 36, "650 nm": 37}, "permittivity_at_633_nm": {"ε1": 2.2, "ε2": 8.9}, "dip_in_reflectance": {"wavelength_nm": 550, "reflectance_percent": 33}, "interband_ε2": {"0.5 eV": 34, "0.75 eV": 43, "1 eV": 28, "1.25 eV": 14, "1.5 eV": 8.4, "2 eV": 8.8, "3 eV": 18, "5 eV": 5.1}, "colour_CIELAB": {"L*": 65, "a*": 7, "b*": -11, "C*": 14}, "sunlight_absorbed_by_an_opaque_piece_percent": 47, "daylight_through_a_10_nm_film_percent": 44, "width_of_hyperbolic_range_eV": 0.0, "absorption_of_a_small_sphere_in_water_um2_per_um3": {"400 to 700 nm": 14, "700 to 1350 nm": 10}, "mean_interband_ε2_from_800_to_2500_nm": 25}, "structure": {"origin_choice": 2, "cell": {"a": 4.57, "c": 20.14}, "sites": [["Li", "8e", 0, 0.25, 0.0502], ["Ag", "4a", 0, 0.75, 0.125], ["Sn", "8e", 0, 0.25, 0.2035]], "relaxed_in": "r²SCAN", "starting_structure": "a calculated one from the Materials Project"}, "ground_state": {"method": "r²SCAN", "program": "dft", "energy_above_hull_meV_per_atom": 0, "magnetic_order": "none"}, "notes_on_the_results": {"notes": ["The free electrons' plasma energy is 4.46 eV (4.7 across c and 3.8 along c). The plasmon is given for light polarised across c, where the crystal conducts best. That polarisation's ε₁ first rises through zero at 1.60 eV, but with an ε₂ of 9.1 that is too damped to count as a plasmon. The lowest zero that is sharp, or has little loss, is the plasmon at 12.09 eV.", "Up to 8 eV, the mean ε₂ of the transitions between bands has local peaks of 47 at 0.8 eV and 19 at 3.2 eV. For light polarised across c, the ε₂ of the transitions between bands is already over 1 at 0.3 eV, the lowest energy that is looked at, so no onset is given. A clear window, in which it stays under 1 just above the plasmon, is looked for only where the plasmon lies under 5 eV.", "At 633 nm, depending on the polarisation, it reflects 37% across c and 34% along c, a contrast of 4 points by the unrounded values.", "Between 0.5 and 5 eV, a small sphere of it in water absorbs with its most prominent peak at 1.80 eV, where its cross-section for each volume is 19 μm² per μm³ and ε is −1.4 + 7.0i for the polarisation that absorbs most. By 5 eV that cross-section has risen further, to 87. The sphere's plasmon needs ε₁ near −3.5 and a small ε₂.", "From 1.60 eV to 1.86 eV, ε₁ is negative for one polarisation and positive for another, and that is the widest of several such stretches. But to count as hyperbolic it has to be larger in size than ε₂ in both, and no such range is 0.05 eV wide. Within that stretch it comes nearest at 1.83 eV, where ε is 1.0 + 10i across c and −0.71 + 6.9i along c."]}, "run_times": {"this_property": ["r²SCAN single point with independent-particle optics (10 atoms, 392 k-points, 61 empty bands): 41 min on 4 vCPUs (Intel Xeon)."]}}